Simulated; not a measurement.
{"formula": "WO3", "space_group": "Im-3", "property": "quasiparticle band gap", "method": {"name": "G₀W₀ from r²SCAN, without phonons or spin–orbit coupling, but for the values that name the coupling", "program": "dft", "known_error": "In our tests on 47 oxides of early transition metals, G₀W₀ from r²SCAN was nearly always too wide: by 0.3 eV on average against ten band gaps, and by 1.2 against 37 edges of absorption. With Ti, V or Cr that is probably partly because our basis is incomplete."}, "notes": ["For the gap with spin–orbit coupling, each band edge is moved as the coupling moves it in r²SCAN.", "The DFT code gives the quasiparticle levels, and our own scripts extrapolate them in plane waves and k-points and interpolate them onto a denser mesh of k-points."], "caution": "The crystal's structure or ground state is in some doubt; see the notes after the results.", "values": {"band_gap_eV": 1.89, "gap_type": "direct, or nearly so", "valence_top_at": "Γ", "conduction_bottom_at": "Γ", "least_direct_gap_eV": 1.89, "numerical_error_eV": 0.08, "quasiparticle_weight_at_valence_top": 0.7, "quasiparticle_weight_at_conduction_bottom": 0.78, "gap_between_the_same_states_in_r²SCAN_eV": 1.28, "gap_between_the_same_states_with_bare_exchange_eV": 10.5, "band_gap_with_spin_orbit_eV": 1.7, "gap_type_with_spin_orbit": "indirect, but nearly direct", "valence_top_with_spin_orbit_at": "H", "least_direct_gap_with_spin_orbit_eV": 1.72}, "measured": ["Measured on WO3 (P21/c): band gap 2.6 eV (bulk).", "Measured on WO3 (phase not stated): band gap 2.8 eV (orthorhombic).", "Measured on WO3 (P21/c): band gap 2.7 eV.", "Measured on WO3 (P21/c): smallest direct gap 3.5 eV (direct optical gap, photoelectrochemical)."], "structure": {"cell": {"a": 7.476}, "sites": [["W", "8c", 0.25, 0.25, 0.25], ["O", "24g", 0, 0.2159, 0.2802]], "relaxed_in": "r²SCAN", "starting_structure": "a calculated one from the Materials Project"}, "ground_state": {"method": "r²SCAN", "program": "dft", "energy_above_hull_meV_per_atom": 41, "band_gap_eV": 1.28, "band_gap_with_spin_orbit_eV": 1.09, "magnetic_order": "none"}, "notes_on_the_results": {"notes": ["Other k-points, in another valley or along a flat band, lie so near an edge in energy that whether the gap is direct is too close to tell. Taken at face value, the valence band is about as high at H as at Γ, and the conduction band is 0.03 eV higher at H than at Γ.", "On 64 k-points, with the screening and the empty bands cut off at 100 eV, G₀W₀'s gap is an unconverged 1.61 eV. Extrapolating the mesh, from 32 and 64 points, changes that by +0.05 eV. Extrapolating the basis, by runs with harder PAW files and cutoffs of up to 260 eV on a coarser mesh, and by a remainder that is fitted to higher cutoffs in small cells, changes it by +0.23 eV. The numerical error is about ±0.08 eV, mostly from the basis.", "The remaining notes are on the crystal's structure and ground state.", "The crystal lies 41 meV per atom above another structure of this formula, a measured one (COD 2106293) in space group P-1."]}, "run_times": {"this_property": ["G₀W₀@r²SCAN quasiparticle energies with their ground state, 4 runs (16 atoms): from 17 s (2×2×2 k-mesh, 538 bands, 100 eV screening cutoff) to 58 s (2×2×2 k-mesh, 1,098 bands, 165 eV screening cutoff) on 4 vCPUs (Intel Xeon), summing to 2.5 min.", "G₀W₀@r²SCAN quasiparticle energies with their ground state, 2 runs (16 atoms): 27 s (4×4×4 k-mesh, 538 bands, 100 eV screening cutoff) and 56 s (2×2×2 k-mesh, 2,081 bands, 260 eV screening cutoff) on 16 vCPUs (Intel Xeon).", "r²SCAN+SOC single point with band energies (16 atoms, 4×4×4 k-mesh, with a search for the band edges over many further k-points): 4 s on 16 vCPUs (AMD EPYC).", "Together these used 33 vCPU-minutes."]}}